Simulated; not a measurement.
{"formula": "BaFe2(SeO3)4", "space_group": "P2/c", "property": "surface energy and band edges", "of": {"face": "(1 0 -1)", "termination": "O, with half a plane of Ba at 0.73 Å and SeO at 1.66 Å beneath it as cut"}, "method": {"name": "r²SCAN+U (U = 2.5 eV on Fe) on a slab", "program": "dft"}, "notes": ["The cut isn't flat, but goes round some atoms.", "The cut breaks 8.9 Ba–O (2.77 to 3.23 Å) and 3.6 Fe–O (2.01 Å) bonds per nm², for the two new faces together.", "With a U, the d or f electrons at a face may have several states, and no other was sought.", "The slab is bare and stoichiometric. A learned potential (PET-OMat) chose its cut and starting positions, from which r²SCAN+U relaxed it, with its middle held.", "The remaining notes are on the crystal's structure and ground state.", "In our tests on oxides, the gap in r²SCAN with a U missed measured ones by 0.5 eV on average, and was about as often too wide as too narrow.", "r²SCAN+U can choose the wrong magnetic order, or give one to a crystal that really has none."], "caution": "Some of these results are doubtful; see the notes after them.", "values": {"surface_energy_J_per_m2": null, "ionisation_energy_eV": null, "electron_affinity_eV": null}, "structure": {"cell": {"a": 10.147, "b": 5.262, "c": 13.892, "beta": 130.37}, "sites": [["Ba", "2e", 0, 0.4333, 0.25], ["Fe", "2a", 0, 0, 0], ["Fe", "2b", 0.5, 0.5, 0], ["Se", "4g", 0.2529, 0.4946, 0.095], ["Se", "4g", 0.342, 0.0075, 0.8179], ["O", "4g", 0.0907, 0.3124, 0.9689], ["O", "4g", 0.1382, 0.0784, 0.1852], ["O", "4g", 0.1857, 0.2112, 0.5281], ["O", "4g", 0.2962, 0.2881, 0.852], ["O", "4g", 0.3501, 0.1938, 0.4178], ["O", "4g", 0.4214, 0.4481, 0.099]], "relaxed_in": "r²SCAN+U (U = 2.5 eV on Fe)", "starting_structure": "a measured one from the Crystallography Open Database", "slab": {"atoms": 228, "thickness_A": 30.3, "surface_cell": {"a": 10.52, "b": 11.88, "gamma": 116.3}}}, "ground_state": {"method": "r²SCAN+U", "program": "dft", "energy_above_hull_meV_per_atom": 0, "magnetic_order": "antiferromagnetic"}, "notes_on_the_results": {"notes": ["More than 3.5 Å below the face, neighbouring atoms move 1.0 Å against each other as the slab relaxes, so it may no longer be a piece of this crystal. So its figures are unreliable, and none is given as a value."], "on_the_method": {"known_error": "None applies, since it gives no value."}}, "run_times": {"this_property": ["The learned potential PET-OMat, first guess at the structure, which DFT may not use (76 atoms): 12 s on 4 vCPUs (Intel Xeon).", "The learned potential PET-OMat, screening and relaxations of candidate slabs, 5 runs: from 10 s (at most 96 atoms) to 14 min (at most 200 atoms, 6 faces) on 16 vCPUs, summing to 26 min.", "r²SCAN+U single point, 13 runs (spin-polarised): from 30 s (76 atoms, 16 k-points) to 9.0 min (76 atoms, 210 k-points) on 16 vCPUs (AMD EPYC), summing to 40 min.", "r²SCAN+U single point (152 atoms, 30 k-points, spin-polarised, cell with vacuum): 13 min on 32 vCPUs (AMD EPYC).", "r²SCAN+U relaxation in a fixed cell, 4 runs (4 k-points, spin-polarised, cell with vacuum): from 1.7 min (76 atoms, 6 steps) to 11 min (152 atoms, 11 steps) on 16 vCPUs (AMD EPYC), summing to 28 min.", "r²SCAN+U relaxation in a fixed cell, 2 runs (228 atoms, 4 k-points, spin-polarised, cell with vacuum): 8.4 min (9 steps) and 12 min (13 steps) on 32 vCPUs (AMD EPYC).", "r²SCAN+U single point with band energies, 5 runs (spin-polarised): from 20 s (76 atoms, 9 k-points, bands at 1 k-point) to 28 min (228 atoms, 4 k-points, bands at 14 k-points, cell with vacuum) on 16 vCPUs (AMD EPYC), summing to 59 min.", "HSE06 single point with band energies (76 atoms, 9 k-points, bands at 3 k-points, spin-polarised): 3.1 min on 32 vCPUs (AMD EPYC).", "HSE06 single point, 2 runs (spin-polarised, cell with vacuum): 7.0 min (76 atoms, 4 k-points) and 14 min (152 atoms, 2 k-points) on 16 vCPUs (AMD EPYC).", "Together these used 66 vCPU-hours.", "These runs were for 4 cuts of its faces together."]}}